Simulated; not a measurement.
{"material": "I4/mmm TaNi₂(110) on I4/mmm TiGa₃(001)", "family": "joints between two conductors", "design": {"substrate": "TiGa3", "film": "TaNi2", "fit": 1}, "method": "One abrupt interface between two stoichiometric slabs in vacuum, at 0 K, with the film strained to the substrate. Indices are on the axes of each space group's standard setting. Each crystal was relaxed beforehand in r²SCAN+rVV10 in VASP. The learned potential PET-MAD ranked its faces and endings, and with D3 chose the arrangement, and but for magnetic metals and some other magnets set the film's thinning and inner displacements and each slab's far face, which DFT holds as they are. r²SCAN+rVV10 in our DFT code (PAW, 480 eV, dipole correction) relaxed up to 6 Å on each side of the interface, and the same atoms of each slab alone, for up to three pairs of endings. The values are those of the pair with the highest work of separation less the cost of its two cuts, which is the potential's less what the bare slabs gain in DFT.", "check_against_measurements": {"summary": "The works were compared with published values for 30 pairs. The 6 pairs of solid elements, whose values rest on estimated surface energies, were 0.27 J/m² off (root mean square), but the 24 of a metal on a carbide, nitride or boride, mostly measured as liquid drops and then raised by 28% (the median by which the solid metals' calculated surface energies exceed their liquids' measured surface tensions), were 1.3 J/m² too high on average, and their differences hardly beat predicting none (1.15 against 1.26 J/m²). The work functions of 41 faces, nearly all of elements, were 0.31 eV off, and 0.11 eV too low on average. Works between other compounds, and the distance, are unchecked. About a fifth of the library was added after this comparison: most of its magnets, ordered alloys and semimetals, every crystal of over 24 atoms, and those with Pr, Nd or a noble gas.", "properties": {"work of separation": {"bar": "missed, with an error in a change of 1.18 J/m², against a bar of 0.45 and 1.44 for predicting no change", "least_change_taken_as_resolved": "1.45 J/m²"}, "contact potential": {"bar": "missed, with an error in a change of 0.41 eV, against a bar of 0.30 and 0.82 for predicting no change", "least_change_taken_as_resolved": "0.45 eV"}}}, "warnings": ["Nothing tests how far the two crystals would react in time, or whether this interface could be grown. Other faces, endings or oxygen contents can give very different values."], "substrate": {"formula": "TiGa3", "space_group": "I4/mmm", "lattice_lengths_A": [3.751, 3.751, 8.709], "face": "(001)", "cells_in_the_ending": 1, "outer_planes_before_relaxing": "TiGa, Ga₂ at 2.2 Å", "on_the_relaxed_bare_face": "each element's outermost atom lies at a depth of 0.0 Å for Ga and 0.4 Å for Ti", "bare_work_function_eV": 4.33}, "film": {"formula": "TaNi2", "space_group": "I4/mmm", "lattice_lengths_A": [3.135, 3.135, 7.807], "face": "(110)", "cells_in_the_ending": 1, "outer_planes_before_relaxing": "TaNi₂, TaNi₂ at 2.2 Å", "on_the_relaxed_bare_face": "each element's outermost atom lies at a depth of 0.0 Å for Ta and 0.1 Å for Ni", "note": "The lattice lengths are the unstrained crystal's, and the bare levels the strained film's.", "bare_work_function_eV": 4.91}, "fit": "5 cells of TaNi₂(110) on 6 of TiGa₃(001), with [3-3-1] along [100], in 84.4 Å² and 162 atoms; the film is strained by +0.4% and −2.9% in the plane and +0.9% along its normal", "values": {"work_of_separation_J_per_m2": 3.8, "shortest_distance_across_A": 2.46, "contact_potential_eV": 0.58}, "standard_errors": {}, "definitions": {"work_of_separation_J_per_m2": "The energy to part the interface into two relaxed slabs, with the film still strained.", "shortest_distance_across_A": "The shortest distance between an atom of the substrate and one of the film.", "contact_potential_eV": "The film's work function less the substrate's, on the bare faces that join."}, "search": ["the learned potential PET-MAD, with D3's dispersion, relaxed 32 placings of 2 pairs of endings, and has a work of separation of 4.19 J/m² for this one", "TiGa₃ ends, before relaxing and in one cell of its face, in TiGa, Ga₂ at 2.2 Å", "TaNi₂ ends, before relaxing and in one cell of its face, in TaNi₂, TaNi₂ at 2.2 Å"], "other_endings": ["in the same DFT with TiGa₃ ending in Ga₂, TiGa at 2.2 Å, which ranks 0.17 J/m² behind: contact potential +0.33 eV and work of separation 3.60 J/m², with a bare work function of 4.58 eV for TiGa₃ and Ni–Ga nearest across (its joined cell's furthest atom, of Ga, moved 0.48 Å)"], "bonding": "shortest distance across 2.46 Å (Ni–Ti, the film's atom first); contacts within 1.17 times their covalent radii and 0.7 Å of both atoms' shortest: Ni–Ti 11.8 per nm² at 2.46–2.84 Å, Ni–Ga 9.5 per nm² at 2.46–2.81 Å, Ta–Ga 7.1 per nm² at 2.65–2.82 Å, Ta–Ti 7.1 per nm² at 2.98–3.08 Å", "structure": {"cell_A": [[-7.501, 0.0, 0.0], [-3.751, -11.252, 0.0], [0.0, 0.0, 38.4]], "symbols": "Ga Ga Ti Ga Ga Ga Ti Ga Ga Ga Ti Ga Ga Ga Ti Ga Ga Ga Ti Ga Ga Ga Ti Ga Ga Ga Ti Ga Ga Ga Ti Ga Ga Ga Ti Ga Ga Ga Ti Ga Ga Ga Ti Ga Ga Ga Ti Ga Ga Ga Ti Ga Ga Ga Ti Ga Ga Ga Ti Ga Ga Ga Ti Ga Ga Ga Ti Ga Ga Ga Ti Ga Ta Ni Ni Ta Ni Ni Ta Ni Ni Ta Ni Ni Ta Ni Ni Ta Ni Ni Ta Ni Ni Ta Ni Ni Ta Ni Ni Ta Ni Ni Ta Ni Ni Ta Ni Ni Ta Ni Ni Ta Ni Ni Ta Ni Ni Ta Ni Ni Ta Ni Ni Ta Ni Ni Ta Ni Ni Ta Ni Ni Ta Ni Ni Ta Ni Ni Ta Ni Ni Ta Ni Ni Ta Ni Ni Ta Ni Ni Ta Ni Ni Ta Ni Ni Ta Ni Ni Ta Ni Ni", "substrate_atoms": 72, "positions_from_the_learned_potential_A": [[-5.63, -3.75, 7.09], [-3.75, -5.62, 7.1], [-3.75, -3.76, 9.34], [-5.62, -5.63, 9.22], [-3.75, -5.62, 11.44], [-5.63, -3.75, 11.44], [-5.62, -5.63, 13.61], [-3.76, -3.75, 13.57], [-5.62, -3.75, 15.83], [-3.84, -5.63, 15.75], [-7.49, -7.48, 17.9], [-5.63, -5.64, 18.15], [-9.38, -11.25, 7.09], [-3.75, -1.87, 7.1], [-3.75, -0.01, 9.34], [-5.62, -1.88, 9.22], [-3.75, -1.87, 11.44], [-9.38, -11.25, 11.44], [-5.63, -1.87, 13.61], [-7.51, -11.25, 13.58], [-9.38, -11.23, 15.78], [-3.85, -1.87, 15.74], [-7.54, -3.77, 18.0], [-5.63, -1.86, 18.17], [-1.88, -3.75, 7.09], [-7.5, -5.62, 7.1], [-7.5, -3.76, 9.34], [-9.37, -5.63, 9.22], [-7.5, -5.62, 11.44], [-1.87, -3.75, 11.44], [-1.87, -5.62, 13.59], [-7.48, -3.75, 13.58], [-1.87, -3.75, 15.67], [-7.41, -5.63, 15.75], [-3.76, -7.47, 17.92], [-1.89, -5.61, 17.52], [-5.63, -11.25, 7.09], [-7.5, -1.87, 7.1], [-7.5, -0.01, 9.34], [-1.87, -1.88, 9.22], [-7.5, -1.87, 11.44], [-5.63, -11.25, 11.44], [-1.87, -1.88, 13.59], [-11.24, -11.25, 13.58], [-5.62, -11.19, 15.72], [-7.4, -1.87, 15.75], [-3.72, -3.73, 17.98], [-1.87, -1.88, 17.51], [-5.63, -7.5, 7.09], [-3.75, -9.37, 7.1], [-3.75, -7.51, 9.34], [-5.62, -9.38, 9.22], [-3.75, -9.38, 11.44], [-5.63, -7.5, 11.44], [-5.63, -9.39, 13.6], [-3.76, -7.51, 13.58], [-5.62, -7.51, 15.77], [-3.75, -9.38, 15.79], [-3.77, -0.02, 17.9], [-5.62, -9.46, 17.93], [-9.38, -7.5, 7.09], [-7.5, -9.37, 7.1], [-7.5, -7.51, 9.34], [-9.37, -9.38, 9.22], [-7.5, -9.38, 11.44], [-9.38, -7.5, 11.44], [-9.37, -9.37, 13.6], [-7.49, -7.5, 13.58], [-9.37, -7.56, 15.72], [-7.5, -9.38, 15.79], [-7.5, -0.03, 17.94], [-9.39, -9.28, 17.97], [-7.44, -9.39, 31.31], [-2.43, -0.41, 31.23], [-4.94, -0.37, 31.23], [-9.32, -10.52, 29.09], [-4.31, -1.54, 29.12], [-6.83, -10.51, 29.12], [-7.44, -9.39, 26.88], [-2.44, -0.4, 26.88], [-4.94, -0.39, 26.88], [-9.33, -10.52, 24.65], [-4.33, -1.53, 24.68], [-6.83, -10.53, 24.62], [-7.44, -9.39, 22.42], [-2.45, -0.38, 22.35], [-4.94, -0.4, 22.47], [-9.33, -10.61, 20.24], [-4.32, -1.54, 20.23], [-6.79, -10.49, 20.14], [-3.69, -2.64, 31.31], [-2.43, -4.91, 31.23], [-4.94, -4.87, 31.23], [-5.57, -3.77, 29.09], [-4.31, -6.04, 29.12], [-3.08, -3.76, 29.12], [-3.69, -2.64, 26.88], [-2.44, -4.9, 26.88], [-4.94, -4.89, 26.88], [-5.57, -3.77, 24.65], [-4.33, -6.03, 24.62], [-3.08, -3.78, 24.67], [-3.69, -2.64, 22.46], [-2.39, -4.9, 22.45], [-4.9, -4.88, 22.4], [-5.6, -3.78, 20.22], [-4.3, -6.02, 20.18], [-3.07, -3.78, 20.35], [-3.69, -7.14, 31.31], [-9.94, -9.41, 31.23], [-4.94, -9.37, 31.23], [-5.57, -8.27, 29.09], [-4.31, -10.54, 29.12], [-3.08, -8.26, 29.12], [-3.69, -7.14, 26.88], [-9.94, -9.4, 26.88], [-4.94, -9.39, 26.88], [-5.57, -8.27, 24.66], [-4.33, -10.53, 24.67], [-3.08, -8.28, 24.65], [-3.66, -7.15, 22.41], [-9.91, -9.38, 22.4], [-4.93, -9.38, 22.44], [-5.62, -8.22, 20.25], [-4.36, -10.53, 20.25], [-3.12, -8.31, 20.19], [-7.44, -0.39, 31.31], [-6.18, -2.66, 31.23], [-1.19, -2.62, 31.23], [-1.82, -1.52, 29.09], [-8.06, -3.79, 29.12], [-6.83, -1.51, 29.12], [-7.44, -0.39, 26.88], [-6.19, -2.65, 26.88], [-1.19, -2.64, 26.88], [-1.83, -1.51, 24.65], [-8.09, -3.77, 24.67], [-6.83, -1.53, 24.64], [-7.46, -0.38, 22.43], [-6.18, -2.63, 22.4], [-1.18, -2.61, 22.45], [-1.86, -1.55, 20.15], [-8.15, -3.81, 20.38], [-6.93, -1.56, 20.21], [-7.44, -4.89, 31.31], [-6.18, -7.16, 31.23], [-8.69, -7.12, 31.23], [-9.32, -6.02, 29.09], [-8.06, -8.29, 29.12], [-6.83, -6.01, 29.12], [-7.44, -4.89, 26.88], [-6.19, -7.15, 26.88], [-8.69, -7.14, 26.88], [-9.32, -6.04, 24.64], [-8.08, -8.28, 24.62], [-6.83, -6.02, 24.69], [-7.42, -4.89, 22.47], [-6.15, -7.11, 22.48], [-8.65, -7.13, 22.34], [-9.34, -6.02, 20.15], [-8.18, -8.34, 20.15], [-6.88, -6.04, 20.22]], "relaxed_positions_A": [[-5.63, -3.75, 7.09], [-3.75, -5.62, 7.1], [-3.75, -3.76, 9.34], [-5.62, -5.63, 9.22], [-3.75, -5.62, 11.44], [-5.63, -3.75, 11.44], [-5.62, -5.63, 13.64], [-3.76, -3.75, 13.59], [-5.62, -3.76, 15.84], [-3.84, -5.63, 15.79], [-7.47, -7.49, 17.96], [-5.62, -5.64, 18.22], [-9.38, -11.25, 7.09], [-3.75, -1.87, 7.1], [-3.75, -0.01, 9.34], [-5.62, -1.88, 9.22], [-3.75, -1.87, 11.44], [-9.38, -11.25, 11.44], [-5.62, -1.87, 13.64], [-7.51, -11.25, 13.59], [-9.37, -11.24, 15.79], [-3.84, -1.88, 15.79], [-7.52, -3.76, 18.01], [-5.61, -1.87, 18.23], [-1.88, -3.75, 7.09], [-7.5, -5.62, 7.1], [-7.5, -3.76, 9.34], [-9.37, -5.63, 9.22], [-7.5, -5.62, 11.44], [-1.87, -3.75, 11.44], [-1.87, -5.62, 13.61], [-7.48, -3.75, 13.59], [-1.87, -3.76, 15.69], [-7.4, -5.63, 15.79], [-3.76, -7.46, 17.99], [-1.87, -5.63, 17.53], [-5.63, -11.25, 7.09], [-7.5, -1.87, 7.1], [-7.5, -0.01, 9.34], [-1.87, -1.88, 9.22], [-7.5, -1.87, 11.44], [-5.63, -11.25, 11.44], [-1.87, -1.88, 13.61], [-11.24, -11.25, 13.6], [-5.62, -11.21, 15.74], [-7.39, -1.88, 15.79], [-3.71, -3.75, 18.01], [-1.86, -1.88, 17.52], [-5.63, -7.5, 7.09], [-3.75, -9.37, 7.1], [-3.75, -7.51, 9.34], [-5.62, -9.38, 9.22], [-3.75, -9.38, 11.44], [-5.63, -7.5, 11.44], [-5.62, -9.39, 13.64], [-3.76, -7.5, 13.6], [-5.62, -7.52, 15.79], [-3.74, -9.38, 15.85], [-3.77, -0.03, 17.95], [-5.6, -9.46, 17.97], [-9.38, -7.5, 7.09], [-7.5, -9.37, 7.1], [-7.5, -7.51, 9.34], [-9.37, -9.38, 9.22], [-7.5, -9.38, 11.44], [-9.38, -7.5, 11.44], [-9.37, -9.37, 13.64], [-7.49, -7.51, 13.59], [-9.37, -7.55, 15.74], [-7.5, -9.38, 15.83], [-7.48, -0.05, 17.99], [-9.39, -9.3, 17.99], [-7.46, -9.39, 31.39], [-2.45, -0.41, 31.32], [-4.96, -0.37, 31.32], [-9.34, -10.52, 29.18], [-4.33, -1.54, 29.2], [-6.85, -10.51, 29.2], [-7.46, -9.39, 26.96], [-2.45, -0.4, 26.96], [-4.96, -0.38, 26.96], [-9.33, -10.52, 24.73], [-4.33, -1.51, 24.75], [-6.82, -10.52, 24.68], [-7.46, -9.39, 22.48], [-2.48, -0.39, 22.37], [-4.98, -0.4, 22.53], [-9.34, -10.6, 20.31], [-4.33, -1.51, 20.31], [-6.78, -10.48, 20.19], [-3.71, -2.64, 31.39], [-2.45, -4.91, 31.32], [-4.96, -4.87, 31.32], [-5.59, -3.77, 29.18], [-4.33, -6.04, 29.2], [-3.1, -3.75, 29.2], [-3.71, -2.64, 26.96], [-2.45, -4.9, 26.96], [-4.96, -4.88, 26.96], [-5.58, -3.77, 24.73], [-4.34, -6.02, 24.7], [-3.07, -3.78, 24.74], [-3.7, -2.65, 22.53], [-2.44, -4.91, 22.49], [-4.95, -4.89, 22.48], [-5.6, -3.77, 20.31], [-4.3, -6.0, 20.28], [-3.07, -3.77, 20.39], [-3.71, -7.14, 31.39], [-9.95, -9.41, 31.32], [-4.96, -9.37, 31.32], [-5.59, -8.27, 29.18], [-4.33, -10.54, 29.2], [-3.1, -8.26, 29.2], [-3.71, -7.14, 26.96], [-9.96, -9.4, 26.96], [-4.96, -9.39, 26.96], [-5.58, -8.27, 24.73], [-4.33, -10.51, 24.73], [-3.08, -8.27, 24.73], [-3.68, -7.15, 22.48], [-9.94, -9.39, 22.49], [-4.97, -9.39, 22.5], [-5.62, -8.21, 20.31], [-4.36, -10.51, 20.26], [-3.11, -8.3, 20.24], [-7.46, -0.39, 31.39], [-6.2, -2.66, 31.32], [-1.21, -2.62, 31.32], [-1.84, -1.52, 29.18], [-8.08, -3.79, 29.2], [-6.85, -1.5, 29.2], [-7.46, -0.39, 26.96], [-6.21, -2.65, 26.96], [-1.2, -2.63, 26.96], [-1.83, -1.5, 24.72], [-8.09, -3.75, 24.74], [-6.82, -1.51, 24.71], [-7.49, -0.38, 22.49], [-6.2, -2.63, 22.49], [-1.21, -2.61, 22.48], [-1.87, -1.54, 20.16], [-8.15, -3.79, 20.39], [-6.92, -1.56, 20.29], [-7.46, -4.89, 31.39], [-6.2, -7.16, 31.32], [-8.71, -7.12, 31.32], [-9.34, -6.02, 29.18], [-8.08, -8.29, 29.2], [-6.85, -6.0, 29.2], [-7.46, -4.89, 26.96], [-6.21, -7.15, 26.96], [-8.71, -7.14, 26.96], [-9.33, -6.03, 24.72], [-8.09, -8.26, 24.68], [-6.83, -6.02, 24.75], [-7.46, -4.89, 22.53], [-6.18, -7.12, 22.53], [-8.68, -7.14, 22.37], [-9.34, -6.01, 20.17], [-8.18, -8.32, 20.19], [-6.88, -6.04, 20.3]], "largest_force_eV_per_A": 0.014}, "run_times": ["structure search with the learned potential PET-MAD and D3 (162 atoms): 238 s on 16 vCPUs (AMD EPYC).", "r²SCAN+rVV10 relaxation of a slab in our DFT code, 5 runs (72 to 162 atoms): 50 to 658 s each on 16 vCPUs (AMD EPYC, Intel Xeon).", "r²SCAN+rVV10 single point of a slab in our DFT code, 2 runs (162 atoms): 417 to 637 s each on 60 vCPUs (Intel Xeon).", "r²SCAN+rVV10 single point of a slab in our DFT code, 3 runs (72 to 90 atoms): 103 to 244 s each on 16 vCPUs (AMD EPYC)."]}